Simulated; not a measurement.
{"formula": "YPdPtZn", "space_group": "R3m", "property": "electric field gradients and quadrupole couplings", "method": {"name": "r²SCAN", "program": "our DFT code", "known_error": "These runs use's own PAW data, which differ from the ground state's."}, "notes": ["The gradients are for atoms at rest. Vzz is the tensor's principal value of largest size. A coupling is the size of eQVzz/h, for the isotope's tabulated quadrupole moment Q (Stone, IAEA, INDC(NDS)-0833, 2021).", "Spin–orbit coupling is left out, which can move the gradients at and beside Pt. In our tests it moved some heavy elements' by next to nothing, and Bi's in Bi₂Se₃ by over half.", "We haven't compared a gradient at Pt with measurement, so the known error doesn't cover it."], "caution": "Some of these results are doubtful; see the notes after them.", "structure": {"cell": {"a": 4.373, "c": 13.528}, "sites": [["Y", "3a", 0, 0, 0], ["Pd", "3a", 0, 0, 0.2146], ["Pt", "3a", 0, 0, 0.7834], ["Zn", "3a", 0, 0, 0.4935]], "relaxed_in": "r²SCAN", "starting_structure": "a calculated one from the Alexandria database"}, "values": {"sites": {"Y": {"Vzz_1e21_V_per_m2": -6.23, "asymmetry": 0.0}, "Pd": {"Vzz_1e21_V_per_m2": 7.34, "asymmetry": 0.0, "isotope": "105Pd", "quadrupole_coupling_size_MHz": 117, "highest_NQR_line_MHz": 35.1}, "Pt": {"Vzz_1e21_V_per_m2": 17.9, "asymmetry": 0.0, "Vzz_axis": "along c"}, "Zn": {"Vzz_1e21_V_per_m2": 7.22, "asymmetry": 0.0, "isotope": "67Zn", "quadrupole_coupling_size_MHz": 21.3, "highest_NQR_line_MHz": 6.39}}}, "ground_state": {"method": "r²SCAN", "program": "our DFT code", "energy_above_hull_meV_per_atom": 81, "magnetic_order": "none"}, "notes_on_the_results": {"notes": ["By Löwdin's projections in our DFT code, Pt's d orbitals hold 9.20 electrons, and dxy + dx²−y² − (dxz + dyz)/2 − dz² is −0.04, with z along the axis of Vzz. These counts move charge from anions to cations, so they compare only between sites with like neighbours, and to about 0.03 electron. A positive imbalance makes Vzz more positive, but uneven p orbitals, which aren't counted, often outweigh it.", "The gradient at Pd and Pt is what is left of large parts that cancel. In our repeats of gradients over 0.3 × 10²¹ V/m² that passed our other checks, our DFT code's and VASP's sizes differed by over a quarter at 3 of 36 sites of Pd.", "At Y, Pd and Zn, a coarser mesh of k-points may change the gradient by up to a quarter, or by 0.04 × 10²¹ V/m² where it is small."]}, "run_times": {"this_property": ["Our DFT code, r²SCAN single point with electric field gradients (4 atoms, 16,000 k-points): 4.0 min on 4 vCPUs (Intel Xeon).", "Our DFT code, r²SCAN single point with electric field gradients on a coarser k-mesh as a check (4 atoms, 5,400 k-points): 84 s on 4 vCPUs (Intel Xeon).", "Our DFT code, r²SCAN single point (4 atoms, 2,700 k-points): 42 s on 4 vCPUs (Intel Xeon).", "Together these used 24 vCPU-minutes."]}}